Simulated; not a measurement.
{"formula": "Ag3AsS4", "space_group": "Pmn2_1", "property": "effective masses", "method": {"name": "r²SCAN without spin–orbit coupling or phonons, as the bare bands' conductivity masses, averaged over each edge's carriers at 300 K", "program": "The DFT code and BoltzTraP2 26.3.1"}, "notes": ["A carrier's mass is the harmonic mean over directions.", "The distance to the next band is the least at one k-point, among the states within 0.1 eV of the edge.", "Spin–orbit coupling splits a degenerate valence top, and can make the holes' density-of-states mass lighter.", "The remaining notes are on the crystal's structure and ground state.", "r²SCAN puts Cu's and Ag's filled d levels too high, so such a compound's gap is typically 0.6 to 1.1 eV too narrow, and can close."], "caution": "Some of these results are doubtful; see the notes after them.", "structure": {"cell": {"a": 7.818, "b": 6.987, "c": 6.613}, "sites": [["Ag", "2a", 0, 0.1499, 0], ["Ag", "4b", 0.2326, 0.3091, 0.4593], ["As", "2a", 0, 0.8141, 0.4786], ["S", "2a", 0, 0.1026, 0.6098], ["S", "2a", 0, 0.8133, 0.1478], ["S", "4b", 0.2293, 0.6589, 0.5833]], "relaxed_in": "r²SCAN", "starting_structure": "a measured one from the Crystallography Open Database"}, "values": {"electron_mass_mₑ": 0.2, "electron_masses_by_direction_mₑ": {"along a": 0.19, "along b": 0.19, "along c": 0.22}, "electron_density_of_states_mass_mₑ": 0.18, "effective_density_of_conduction_states_at_300_K_per_cm3": 2e+18, "conduction_bottom_at": "Γ", "distance_to_the_next_conduction_band_eV": 0.67, "hole_mass_mₑ": 1.1, "hole_masses_by_direction_mₑ": {"along a": 0.52, "along b": 1.7, "along c": 3.0}, "hole_density_of_states_mass_mₑ": 2.0, "effective_density_of_valence_states_at_300_K_per_cm3": 7e+19, "valence_top_at": "Γ", "distance_to_the_next_valence_band_eV": 0.0}, "ground_state": {"method": "r²SCAN", "program": "dft", "energy_above_hull_meV_per_atom": 0, "magnetic_order": "none"}, "notes_on_the_results": {"notes": ["Two bands meet at the valence top.", "The gap of these bands, 0.85 eV, is well under HSE06's with spin–orbit coupling, 1.56, so a light band's mass is probably too light."], "on_the_method": {"known_error": "These bands' gap is far from HSE06's, which our tests don't cover, and a light band's mass can then be off by a factor of two or more."}}, "run_times": {"this_property": ["r²SCAN single point with band energies, 6 runs (16 atoms, 72 k-points): from 22 s (bands at 36 k-points) to 2.3 min (bands at 320 k-points) on 16 vCPUs, summing to 7.4 min.", "r²SCAN single point with band energies (16 atoms, 72 k-points, bands at 1 k-point): 29 s on 4 vCPUs (AMD EPYC).", "BoltzTraP2, band interpolation and Boltzmann transport (16 atoms, 5 bands, 481 irreducible k-points): 11 s on 4 vCPUs (Intel Xeon).", "Together these used 2.0 vCPU-hours."]}}